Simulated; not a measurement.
{"subject": "A step of wet etching: the Si–Si bond of Si(OH)₃–SiH₃, attacked in water by water, helped by HF, with 3 further water molecules", "context": "The cluster is a free molecule that stands for one site of silicon, with no lattice to hold it. The etchant is met in dilute HF. Clusters and etchants are crossed systematically, so this needn't be a workable etch, and one step's rate isn't a film's etch rate.", "cluster_smiles": "O[Si:1](O)(O)[SiH3:2]", "etchant_smiles": "[OH2:3].F", "numbered_atoms": "1 is the centre, 2 leaves it, and 3 or an atom like it attacks. Protons on N, O, S and halogens are free to move, so the names are of the starting forms.", "total_charge": 0, "method": {"search": "A learned potential (OrbMol-v2), with a correction for the solvent that we fitted to DFT, searched at random for the complexes, intermediates and saddles, with protons passing directly or by way of the other molecules. It kept only paths on which the named etchant breaks the named bond, though a water may bind the centre too, and which leave the cluster's other bonds whole. So an attack by another of the molecules, on another bond or on a capping group may be faster. Most of that search ran on a quicker network that we taught to copy the potential, which then refined the lowest. All structures are closed shells, so no path by way of radicals, or of the solid's own electrons and holes, was searched.", "structures_and_vibrations": "B3LYP-D4 in PySCF, in a C-PCM continuum of water with SMD's radii (but at least 2 Å for metals), then converged the lowest candidates, followed each saddle downhill to both its ends by relaxations in short steps, and gave the vibrations, by differences of its forces. Its basis is def2-SVP on H to F, and def2-TZVP on heavier atoms without the main groups' f functions, with diffuse functions on N, chalcogens and halogens. Every structure, vibration and energy here is from DFT or beyond. ", "energies": "Final energies are single points by PySCF, in the def2-TZVPD basis with density fitting, in SMD's continuum of water at 25 °C, with SMD18's radii for Br and I and at least 2 Å for each metal. Elements past Kr have def2's scalar-relativistic core potentials, and there is no other relativity, no spin–orbit coupling and no counterpoise correction. The second continuum is C-PCM, with 1.2 times the van der Waals radii (1.32 Å for H, and at least 2.4 Å for metals) and no surface tensions. The values in a vacuum are on the same structures. There most ions with two or more negative charges don't bind their last electrons, which only the basis holds in. CCSD(T) is a composite estimate of its basis limit in a vacuum, with ωB97M-V's solvation energy added: Hartree–Fock in quadruple zeta, MP2's correlation extrapolated from triple and quadruple zeta (both by PySCF), and Psi4's DLPNO-CCSD(T) less its local MP2 in triple zeta, with its normal cut-offs, but for a tight one on pairs and looser ones on triples. The bases are jun-cc-pV(n+d)Z for H, B to F and Al to Cl, cc-pwCVnZ for the d block, and aug-cc-pwCVnZ less its highest diffuse shell for the heavier p block, with core potentials from Cu on. The d block's outer cores and the heavier p block's d shells are correlated, and other cores are frozen. On 14 small reactions of ours, the local approximation was 0.014 eV (0.6% of their mean size) from canonical CCSD(T) on average, and at most 0.04 eV (3%), and bound every complex a little too weakly.", "charges_and_bond_orders": "Charges, Wiberg's bond orders (both in intrinsic atomic orbitals) and frontier levels are ωB97M-V's in SMD. Atoms are numbered by their lines in that point's own structure, and angles are in degrees.", "free_energies": "A free energy adds to each method's energy the zero-point and thermal terms of a rigid rotor and harmonic oscillator, with Grimme's free-rotor entropy for soft modes, at 1 mol/L. Each state is the lowest arrangement that was found for it, with no symmetry number or entropy of conformers, so values are for one bond. Changes of conformer and of hydrogen bonds, the moves of protons away from an intermediate's centre or within the reactants' and products' complexes, and a metal's uptake of water are all taken to be fast.", "barriers_and_rates": "The barrier is the largest rise in free energy along the path, from the separate reactants, their complex, or any intermediate that is reached before that rise's top. B3LYP-D4, with estimated thermal terms, judges which minima off the path are so reached. But where such a minimum seemed deep enough to raise the barrier, and its way in lay within about 30 kJ/mol of that top, ωB97M-V at 25 °C settles it for all methods. Every method's barrier is along the path that is lowest by ωB97M-V, which needn't be its own lowest. Rates are Eyring's, with no tunnelling or recrossing. The continuum is that of pure water at 25 °C at every temperature, which is a rough stand-in for a hot or concentrated bath, and its own entropy is counted in the energy. Bringing molecules together costs a gas's entropy here, so a barrier from the separate reactants probably grows too fast with temperature, by roughly 15 kJ/mol in 100 K, and these rates give no reliable activation energy."}, "known_errors": "These calculations missed their check against measurements, in every method. On 31 measured rates of molecules in water, ωB97M-V's barriers are 13 kJ/mol (17%) off on average, which is over a hundredfold in rate. It orders 49 of 53 clearly different pairs of molecules' rates rightly, but its differences are about as far off as the measured ones are large. Against 19 etch rates of Si, Ge and their compounds, each taken as one site's barrier, it's 27 kJ/mol (30%) off, and orders only 16 of 21 clear pairs rightly, so it doesn't predict selectivities. Its 22 activation energies are 30 kJ/mol (51%) too low on average. No molecule tested an oxidation, fluoride's attack on Si, or any bond of Si or Ge but Si–O, and nothing tested HfO₂, ZrO₂, a low-k film or any III–V compound but AlN. For Si–Si and Si–H bonds, ωB97M-V's barriers are 4 kJ/mol (5%) off on average against five etch rates of silicon, in baths with no oxidant. Water's own path also runs in such a bath, so a barrier above water's doesn't mean that this etchant slows the step. In our own tests, three new searches in place of the one, with an earlier and less thorough way of following them up, moved 102 barriers by 4 kJ/mol (6%) on average, 13 of them by over 10, and by at most 26. Converging and vibrating the structures again in a triple-zeta basis on every atom moved 21 smaller cases' barriers by 1.2 kJ/mol (1.4%) on average, and by at most 4. The forces leave out the grid's response. Adding it, on a finer grid, moved 34 structures' free energies by 0.3 kJ/mol on average (0.4% of a typical barrier), and by at most 3.", "separate_reactants": {"about": "The zero of every level is the cluster alone at 1 mol/L, and the etchant together with its waters at 1 mol/L, each in the continuum.", "cluster": {"centre": "Si2", "centre's_charge": 1.56, "centre's_neighbours": [{"atoms": "Si2–Si5", "group": "SiH₃, which leaves", "length_ang": 2.341, "bond_order": 0.9, "charge": 0.3}, {"atoms": "Si2–O1", "group": "OH", "length_ang": 1.649, "bond_order": 0.74, "charge": -0.91, "hydrogen_bonds_accepted": 0, "angle_from_the_leaving_atom": 114}, {"atoms": "Si2–O3", "group": "OH", "length_ang": 1.648, "bond_order": 0.76, "charge": -0.91, "hydrogen_bonds_accepted": 0, "angle_from_the_leaving_atom": 105}, {"atoms": "Si2–O4", "group": "OH", "length_ang": 1.649, "bond_order": 0.74, "charge": -0.91, "hydrogen_bonds_accepted": 0, "angle_from_the_leaving_atom": 114}], "highest_filled_eV": -10.131, "lowest_empty_eV": 0.69}, "etchant_with_its_waters": {"molecules": "HF + 4 H₂O", "highest_filled_eV": -11.544, "imaginary_modes_counted_as_real_per_cm": ["13i"]}}, "mechanism": "associative: the centre takes a new group, and the bond breaks afterwards", "lowest_path_found": [{"point": "the reactants' complex", "molecules": "Si₂H₆O₃ + HF + 4 H₂O", "free_energy_at_25_C_kJ_per_mol": {"ωB97M-V": 21.6, "PBE0-D3(BJ)": 17.3, "r²SCAN-D4": 16.4, "LC-ωPBE-D3(BJ)": 23.7, "CCSD(T)": 22.9, "ωB97M-V in C-PCM": 21.9}, "energy_without_thermal_terms_by_ωB97M-V_kJ_per_mol": -43.8, "centre": "Si2", "centre's_charge": 1.52, "centre's_neighbours": [{"atoms": "Si2–Si5", "group": "SiH₃, which leaves", "length_ang": 2.339, "bond_order": 0.92, "charge": 0.32}, {"atoms": "Si2–O1", "group": "OH", "length_ang": 1.636, "bond_order": 0.79, "charge": -0.93, "hydrogen_bonds_accepted": 0, "angle_from_the_leaving_atom": 108}, {"atoms": "Si2–O3", "group": "OH", "length_ang": 1.675, "bond_order": 0.68, "charge": -0.89, "hydrogen_bonds_accepted": 1, "angle_from_the_leaving_atom": 112}, {"atoms": "Si2–O4", "group": "OH", "length_ang": 1.635, "bond_order": 0.8, "charge": -0.94, "hydrogen_bonds_accepted": 0, "angle_from_the_leaving_atom": 108}]}, {"point": "saddle 1", "what": "Between the two ends of its descents, Si2–O6 forms.", "unstable_mode_per_cm": "111i", "that_mode_mostly_changes": ["Si2–O6"], "free_energy_at_25_C_kJ_per_mol": {"ωB97M-V": 65.8, "PBE0-D3(BJ)": 74.4, "r²SCAN-D4": 71.0, "LC-ωPBE-D3(BJ)": 73.6, "CCSD(T)": 68.2, "ωB97M-V in C-PCM": 63.9}, "energy_without_thermal_terms_by_ωB97M-V_kJ_per_mol": 2.4, "note": "By ωB97M-V, with the thermal terms, it lies under a neighbouring minimum, and so is no barrier from that side.", "centre": "Si2", "centre's_charge": 1.51, "centre's_neighbours": [{"atoms": "Si2–Si5", "group": "SiH₃, which leaves", "length_ang": 2.333, "bond_order": 0.91, "charge": 0.34}, {"atoms": "Si2–O1", "group": "OH", "length_ang": 1.67, "bond_order": 0.7, "charge": -0.88, "hydrogen_bonds_accepted": 1, "angle_from_the_leaving_atom": 118}, {"atoms": "Si2–O3", "group": "OH", "length_ang": 1.657, "bond_order": 0.74, "charge": -0.91, "hydrogen_bonds_accepted": 0, "angle_from_the_leaving_atom": 119}, {"atoms": "Si2–O4", "group": "OH", "length_ang": 1.716, "bond_order": 0.64, "charge": -0.85, "hydrogen_bonds_accepted": 1, "angle_from_the_leaving_atom": 101}, {"atoms": "Si2–O6", "group": "OH₂", "length_ang": 2.377, "bond_order": 0.18, "charge": -0.76, "hydrogen_bonds_accepted": 0, "angle_from_the_leaving_atom": 76}]}, {"point": "intermediate 1", "what": "an adduct", "molecules": "Si₂H₈O₄ + HF + 3 H₂O", "free_energy_at_25_C_kJ_per_mol": {"ωB97M-V": 66.0, "PBE0-D3(BJ)": 69.8, "r²SCAN-D4": 64.8, "LC-ωPBE-D3(BJ)": 69.8, "CCSD(T)": 68.7, "ωB97M-V in C-PCM": 66.8}, "energy_without_thermal_terms_by_ωB97M-V_kJ_per_mol": -4.3, "centre": "Si2", "centre's_charge": 1.52, "centre's_neighbours": [{"atoms": "Si2–Si5", "group": "SiH₃, which leaves", "length_ang": 2.349, "bond_order": 0.89, "charge": 0.28}, {"atoms": "Si2–O1", "group": "OH", "length_ang": 1.684, "bond_order": 0.69, "charge": -0.88, "hydrogen_bonds_accepted": 1, "angle_from_the_leaving_atom": 119}, {"atoms": "Si2–O3", "group": "OH", "length_ang": 1.668, "bond_order": 0.72, "charge": -0.91, "hydrogen_bonds_accepted": 0, "angle_from_the_leaving_atom": 122}, {"atoms": "Si2–O4", "group": "OH", "length_ang": 1.786, "bond_order": 0.53, "charge": -0.86, "hydrogen_bonds_accepted": 1, "angle_from_the_leaving_atom": 94}, {"atoms": "Si2–O6", "group": "OH₂", "length_ang": 1.952, "bond_order": 0.37, "charge": -0.71, "hydrogen_bonds_accepted": 0, "angle_from_the_leaving_atom": 88}]}, {"point": "saddle 2", "what": "Between the two ends of its descents, Si2–Si5 breaks, H13 moves from O4 to Si5, H18 moves from O3 to O10, H19 moves from F7 to O9, H22 moves from O9 to O4 and H25 moves from O10 to F7.", "unstable_mode_per_cm": "129i", "that_mode_mostly_changes": ["Si2–Si5"], "free_energy_at_25_C_kJ_per_mol": {"ωB97M-V": 105.4, "PBE0-D3(BJ)": 101.9, "r²SCAN-D4": 97.1, "LC-ωPBE-D3(BJ)": 120.0, "CCSD(T)": 119.7, "ωB97M-V in C-PCM": 112.4}, "energy_without_thermal_terms_by_ωB97M-V_kJ_per_mol": 46.3, "centre": "Si2", "centre's_charge": 1.84, "centre's_neighbours": [{"atoms": "Si2–Si5", "group": "SiH₃, which leaves", "length_ang": 3.141, "bond_order": 0.29, "charge": -0.23}, {"atoms": "Si2–O1", "group": "OH", "length_ang": 1.658, "bond_order": 0.71, "charge": -0.87, "hydrogen_bonds_accepted": 1, "angle_from_the_leaving_atom": 82}, {"atoms": "Si2–O3", "group": "OH", "length_ang": 1.686, "bond_order": 0.63, "charge": -0.86, "hydrogen_bonds_accepted": 1, "angle_from_the_leaving_atom": 178}, {"atoms": "Si2–O4", "group": "OH", "length_ang": 1.663, "bond_order": 0.69, "charge": -0.86, "hydrogen_bonds_accepted": 1, "angle_from_the_leaving_atom": 82}, {"atoms": "Si2–O6", "group": "OH", "length_ang": 1.647, "bond_order": 0.75, "charge": -0.9, "hydrogen_bonds_accepted": 0, "angle_from_the_leaving_atom": 83}], "other_changing_bonds": [{"atoms": "O3–H18", "length_ang": 1.538, "bond_order": 0.17}, {"atoms": "F7–H19", "length_ang": 1.072, "bond_order": 0.48}, {"atoms": "O9–H19", "length_ang": 1.298, "bond_order": 0.34}, {"atoms": "O10–H18", "length_ang": 1.027, "bond_order": 0.65}]}, {"point": "the products' complex", "molecules": "SiH₄O₄ + SiH₄ + HF + 3 H₂O", "free_energy_at_25_C_kJ_per_mol": {"ωB97M-V": -93.6, "PBE0-D3(BJ)": -74.9, "r²SCAN-D4": -89.0, "LC-ωPBE-D3(BJ)": -80.1, "CCSD(T)": -88.1, "ωB97M-V in C-PCM": -92.5}, "energy_without_thermal_terms_by_ωB97M-V_kJ_per_mol": -145.1, "centre": "Si2", "centre's_charge": 1.95, "centre's_neighbours": [{"atoms": "Si2–Si5", "group": "SiH₄, which leaves", "length_ang": 4.027, "bond_order": 0, "charge": 0.58}, {"atoms": "Si2–O1", "group": "OH", "length_ang": 1.636, "bond_order": 0.75, "charge": -0.92, "hydrogen_bonds_accepted": 0}, {"atoms": "Si2–O3", "group": "OH", "length_ang": 1.626, "bond_order": 0.78, "charge": -0.94, "hydrogen_bonds_accepted": 0}, {"atoms": "Si2–O4", "group": "OH", "length_ang": 1.653, "bond_order": 0.69, "charge": -0.88, "hydrogen_bonds_accepted": 1}, {"atoms": "Si2–O6", "group": "OH", "length_ang": 1.624, "bond_order": 0.77, "charge": -0.93, "hydrogen_bonds_accepted": 0}]}], "barrier": {"at_25_C_kJ_per_mol": {"ωB97M-V": 105.4, "PBE0-D3(BJ)": 101.9, "r²SCAN-D4": 97.1, "LC-ωPBE-D3(BJ)": 120.0, "CCSD(T)": 119.7, "ωB97M-V in C-PCM": 112.4}, "range_over_the_methods_kJ_per_mol": 22.9, "that_range_as_percent_of_ωB97M-V's_barrier": 22, "by_ωB97M-V_it_runs": "from the separate reactants to saddle 2", "its_parts_by_ωB97M-V_kJ_per_mol": {"energy_in_a_vacuum": 55.3, "the_continuum": -9.0, "zero_point_energy": 4.2, "thermal_enthalpy": -3.0, "minus_T_times_entropy": 57.8}, "the_same_rise_by_the_structures'_B3LYP-D4_kJ_per_mol": 115.4}, "rates": [{"celsius": 25, "barrier_by_ωB97M-V_kJ_per_mol": 105.4, "log10_of_the_rate_per_second_with_1_mol_per_L_of_etchant": {"ωB97M-V": -5.7, "PBE0-D3(BJ)": -5.1, "r²SCAN-D4": -4.2, "LC-ωPBE-D3(BJ)": -8.2, "CCSD(T)": -8.2, "ωB97M-V in C-PCM": -6.9}, "log10_of_the_dilute_rate_constant_from_the_separate_reactants_by_ωB97M-V_L_per_mol_s": -5.7}, {"celsius": 80, "barrier_by_ωB97M-V_kJ_per_mol": 116.6, "log10_of_the_rate_per_second_with_1_mol_per_L_of_etchant": {"ωB97M-V": -4.4, "PBE0-D3(BJ)": -3.9, "r²SCAN-D4": -3.2, "LC-ωPBE-D3(BJ)": -6.5, "CCSD(T)": -6.5, "ωB97M-V in C-PCM": -5.4}}], "another_path": {"mechanism": "associative: the centre takes a new group, and the bond breaks afterwards", "points": ["the reactants' complex", "saddle 1", "intermediate 1", {"point": "saddle 3", "what": "Between the two ends of its descents, H18 moves from O6 to O9 and H22 moves from O9 to O10.", "unstable_mode_per_cm": "506i", "that_mode_mostly_changes": ["O10–H22", "O9–H22"], "free_energy_at_25_C_kJ_per_mol": {"ωB97M-V": 88.8, "PBE0-D3(BJ)": 83.8, "r²SCAN-D4": 76.8, "LC-ωPBE-D3(BJ)": 86.2, "CCSD(T)": 97.8, "ωB97M-V in C-PCM": 94.0}, "energy_without_thermal_terms_by_ωB97M-V_kJ_per_mol": 32.6, "centre": "Si2", "centre's_charge": 1.53, "centre's_neighbours": [{"atoms": "Si2–Si5", "group": "SiH₃, which leaves", "length_ang": 2.357, "bond_order": 0.86, "charge": 0.25}, {"atoms": "Si2–O1", "group": "OH", "length_ang": 1.704, "bond_order": 0.65, "charge": -0.88, "hydrogen_bonds_accepted": 1, "angle_from_the_leaving_atom": 119}, {"atoms": "Si2–O3", "group": "OH", "length_ang": 1.682, "bond_order": 0.71, "charge": -0.92, "hydrogen_bonds_accepted": 0, "angle_from_the_leaving_atom": 124}, {"atoms": "Si2–O4", "group": "OH", "length_ang": 1.856, "bond_order": 0.47, "charge": -0.85, "hydrogen_bonds_accepted": 1, "angle_from_the_leaving_atom": 89}, {"atoms": "Si2–O6", "group": "OH", "length_ang": 1.787, "bond_order": 0.53, "charge": -0.86, "hydrogen_bonds_accepted": 1, "angle_from_the_leaving_atom": 91}], "other_changing_bonds": [{"atoms": "O6–H18", "length_ang": 1.478, "bond_order": 0.22}, {"atoms": "O9–H18", "length_ang": 1.047, "bond_order": 0.62}, {"atoms": "O9–H22", "length_ang": 1.166, "bond_order": 0.46}, {"atoms": "O10–H22", "length_ang": 1.257, "bond_order": 0.38}], "other_imaginary_modes_counted_as_real_per_cm": ["119i"]}, {"point": "intermediate 2", "what": "an adduct", "molecules": "Si₂H₇O₄⁻ + HF + H₃O⁺ + 2 H₂O", "free_energy_at_25_C_kJ_per_mol": {"ωB97M-V": 86.9, "PBE0-D3(BJ)": 84.1, "r²SCAN-D4": 79.0, "LC-ωPBE-D3(BJ)": 85.9, "CCSD(T)": 94.7, "ωB97M-V in C-PCM": 92.5}, "energy_without_thermal_terms_by_ωB97M-V_kJ_per_mol": 24.9, "centre": "Si2", "centre's_charge": 1.53, "centre's_neighbours": [{"atoms": "Si2–Si5", "group": "SiH₃, which leaves", "length_ang": 2.361, "bond_order": 0.86, "charge": 0.26}, {"atoms": "Si2–O1", "group": "OH", "length_ang": 1.718, "bond_order": 0.62, "charge": -0.85, "hydrogen_bonds_accepted": 1, "angle_from_the_leaving_atom": 120}, {"atoms": "Si2–O3", "group": "OH", "length_ang": 1.684, "bond_order": 0.71, "charge": -0.92, "hydrogen_bonds_accepted": 0, "angle_from_the_leaving_atom": 125}, {"atoms": "Si2–O4", "group": "OH", "length_ang": 1.854, "bond_order": 0.48, "charge": -0.85, "hydrogen_bonds_accepted": 1, "angle_from_the_leaving_atom": 90}, {"atoms": "Si2–O6", "group": "OH", "length_ang": 1.764, "bond_order": 0.56, "charge": -0.9, "hydrogen_bonds_accepted": 1, "angle_from_the_leaving_atom": 89}]}, {"point": "saddle 4", "what": "Between the two ends of its descents, Si2–Si5 breaks, H13 moves from O4 to Si5, H19 moves from F7 to O9, H21 moves from O8 to F7 and H22 moves from O9 to O4.", "unstable_mode_per_cm": "132i", "that_mode_mostly_changes": ["Si2–Si5"], "free_energy_at_25_C_kJ_per_mol": {"ωB97M-V": 111.2, "PBE0-D3(BJ)": 107.0, "r²SCAN-D4": 101.8, "LC-ωPBE-D3(BJ)": 124.8, "CCSD(T)": 125.9, "ωB97M-V in C-PCM": 119.1}, "energy_without_thermal_terms_by_ωB97M-V_kJ_per_mol": 49.3, "centre": "Si2", "centre's_charge": 1.82, "centre's_neighbours": [{"atoms": "Si2–Si5", "group": "SiH₃, which leaves", "length_ang": 3.078, "bond_order": 0.33, "charge": -0.2}, {"atoms": "Si2–O1", "group": "OH", "length_ang": 1.672, "bond_order": 0.68, "charge": -0.85, "hydrogen_bonds_accepted": 1, "angle_from_the_leaving_atom": 82}, {"atoms": "Si2–O3", "group": "OH", "length_ang": 1.651, "bond_order": 0.75, "charge": -0.9, "hydrogen_bonds_accepted": 0, "angle_from_the_leaving_atom": 83}, {"atoms": "Si2–O4", "group": "OH", "length_ang": 1.669, "bond_order": 0.69, "charge": -0.87, "hydrogen_bonds_accepted": 1, "angle_from_the_leaving_atom": 83}, {"atoms": "Si2–O6", "group": "OH", "length_ang": 1.681, "bond_order": 0.65, "charge": -0.89, "hydrogen_bonds_accepted": 1, "angle_from_the_leaving_atom": 177}], "other_changing_bonds": [{"atoms": "F7–H19", "length_ang": 1.073, "bond_order": 0.48}, {"atoms": "O9–H19", "length_ang": 1.297, "bond_order": 0.34}]}, "the products' complex"], "barrier_at_25_C_kJ_per_mol": {"ωB97M-V": 111.2, "PBE0-D3(BJ)": 107.0, "r²SCAN-D4": 101.8, "LC-ωPBE-D3(BJ)": 124.8, "CCSD(T)": 125.9, "ωB97M-V in C-PCM": 119.1}}, "net_reaction": {"about": "That bond's reaction with the neutral reagent, between separate molecules in the continuum with no explicit water, each at 1 mol/L but for water, which is pure. Against eight measured equilibria, ωB97M-V's net reactions are 28 kJ/mol (109%) too favourable for the four in which HF replaces a borate's OH, and 6 (47%) off on average for the rest.", "smiles": "O + O[Si](O)(O)[SiH3] >> O[Si](O)(O)O + [SiH4]", "free_energy_at_25_C_kJ_per_mol": {"ωB97M-V": -129.6, "PBE0-D3(BJ)": -109.9, "r²SCAN-D4": -124.5, "LC-ωPBE-D3(BJ)": -115.9, "CCSD(T)": -125.7, "ωB97M-V in C-PCM": -133.7}, "energy_without_thermal_terms_by_ωB97M-V_kJ_per_mol": -115.5}, "other_saddles_or_held_points": {"about": "These are the structures' own B3LYP-D4 energies, with no thermal terms, above the reactants' complex. None is on the paths above.", "list": [{"between": ["the reactants' complex", "an adduct"], "is_a_saddle": true, "energy_kJ_per_mol": 37.8, "changing_bonds_ang": ["Si–F 2.29"]}, {"between": ["the products' complex", "an intermediate with the bond broken and a new group on the centre"], "is_a_saddle": true, "energy_kJ_per_mol": 92.7, "changing_bonds_ang": ["O–H 1.17", "O–H 1.71", "Si–H 1.91", "O–H 1.04", "F–H 1.43", "O–H 1.02"]}, {"between": ["the products' complex", "a side reaction's product"], "is_a_saddle": true, "energy_kJ_per_mol": 114.4, "changing_bonds_ang": ["Si–Si 3.15", "F–H 1.06", "O–H 1.32"]}, {"between": ["the products' complex", "an intermediate with the bond broken and nothing in its place"], "is_a_saddle": false, "energy_kJ_per_mol": 117.8, "changing_bonds_ang": ["Si–O 3.37"]}, {"between": ["the reactants' complex", "the products' complex"], "is_a_saddle": true, "energy_kJ_per_mol": 126.6, "changing_bonds_ang": ["Si–Si 3.20", "O–H 1.44", "F–H 1.00"]}, {"between": ["the reactants' complex", "an intermediate with the bond broken and a new group on the centre"], "is_a_saddle": true, "energy_kJ_per_mol": 128.4, "changing_bonds_ang": ["Si–Si 3.07", "O–H 1.04", "F–H 1.26", "O–H 1.11", "O–H 1.50"]}]}, "starts_in_the_search": 8144, "doubts": ["Some of these results are doubtful; see the notes after them."], "series": ["Si–SiH₃, with OH or SiH₃ on the centre, in which what changes is the number of SiH₃ groups on the centre", "Si–SiH₃, with H or OH on the centre, in which what changes is the number of OH groups on the centre", "Si–SiH₃, with OH or F on the centre, in which what changes is the number of F groups on the centre", "M(OH)₃–M′H₃, in which what changes is the elements M and M′", "Si(OH)₃ bound to a larger piece of Si or SiGe, in which what changes is the group that leaves", "Si(OH)₃ bound to a substituted Si, in which what changes is the group that leaves", "Si(OH)₃ bound to a dopant, in which what changes is the group that leaves", "Si(OH)₃–SiH₃ with each etchant"], "structures_ang": {"the separate cluster": ["O -1.732 -1.015 0.006", "Si -0.203 -0.495 -0.323", "O 0.936 -1.598 0.124", "O -0.298 -0.325 -1.960", "Si 0.374 1.481 0.791", "H -1.951 -1.254 0.920", "H 0.886 -2.505 -0.220", "H 0.492 -0.037 -2.441", "H 0.319 1.281 2.263", "H -0.574 2.564 0.421", "H 1.750 1.904 0.418"], "the reactants' complex": ["O 1.422 -0.059 -1.174", "Si 0.732 -1.479 -0.746", "O 1.122 -1.669 0.871", "O -0.891 -1.519 -0.934", "Si 1.647 -3.177 -2.069", "O -2.452 0.255 0.291", "F -1.636 0.420 2.935", "O 0.840 2.190 0.230", "O 0.693 0.583 2.409", "O -1.673 2.783 -0.661", "H 1.232 0.777 -0.674", "H 0.745 -2.431 1.338", "H -1.473 -0.852 -0.461", "H 3.128 -3.196 -1.937", "H 1.121 -4.501 -1.643", "H 1.304 -2.974 -3.502", "H -2.232 1.149 -0.054", "H -2.233 0.297 1.246", "H -0.617 0.494 2.725", "H 1.445 2.944 0.159", "H -0.041 2.508 -0.087", "H 0.774 1.270 1.697", "H 0.921 -0.260 1.947", "H -1.737 2.901 -1.623", "H -2.139 3.545 -0.281"], "saddle 1": ["O -0.688 0.999 0.147", "Si -1.034 -0.475 -0.559", "O -0.282 -0.655 -2.024", "O -2.668 -0.248 -1.030", "Si -1.241 -2.331 0.839", "O 1.205 -0.929 0.096", "F -4.756 -0.490 0.287", "O 2.007 0.482 2.357", "O 2.919 0.631 -1.449", "O 1.691 2.352 0.323", "H -1.452 1.589 0.245", "H -0.868 -0.699 -2.795", "H -2.855 0.413 -1.718", "H -0.590 -2.071 2.148", "H -2.665 -2.678 1.093", "H -0.591 -3.508 0.207", "H 1.460 -0.530 0.961", "H 1.808 -0.493 -0.551", "H -3.917 -0.403 -0.221", "H 2.044 1.284 1.791", "H 2.927 0.303 2.603", "H 2.570 1.393 -0.932", "H 2.608 0.780 -2.355", "H 1.583 3.315 0.323", "H 0.786 1.971 0.215"], "intermediate 1": ["O -0.680 1.057 0.270", "Si -0.808 -0.587 -0.070", "O -0.839 -1.654 1.212", "O -2.590 -0.576 -0.190", "Si -0.500 -1.324 -2.279", "O 1.126 -0.688 0.175", "F -4.051 -2.534 -0.123", "O 2.074 0.146 2.520", "O 2.609 1.121 -1.089", "O 1.528 2.442 1.083", "H -1.527 1.525 0.333", "H -1.723 -1.882 1.534", "H -2.967 0.028 -0.849", "H -0.787 -2.784 -2.355", "H -1.460 -0.643 -3.193", "H 0.870 -1.109 -2.819", "H 1.443 -0.501 1.108", "H 1.669 -0.073 -0.402", "H -3.444 -1.738 -0.154", "H 1.944 1.081 2.237", "H 1.484 0.025 3.280", "H 2.359 1.808 -0.430", "H 2.252 1.436 -1.934", "H 1.361 3.367 1.317", "H 0.657 2.058 0.816"], "saddle 2": ["O 1.436 0.883 -0.037", "Si 0.079 0.776 0.908", "O -0.985 1.406 -0.239", "O -0.601 -0.730 1.090", "Si 2.141 -0.415 2.956", "O -0.168 1.870 2.114", "F -2.168 -1.576 -2.653", "O 1.532 0.378 -2.743", "O -2.482 -1.970 -0.337", "O -0.978 0.699 -2.701", "H 2.231 0.547 0.410", "H -1.866 1.660 0.072", "H -0.136 -1.304 1.721", "H 2.335 0.294 4.285", "H 3.597 -0.528 2.534", "H 1.937 -1.831 3.469", "H 0.333 1.684 2.924", "H -1.042 1.008 -1.724", "H -2.321 -1.754 -1.607", "H 2.019 1.071 -3.217", "H 1.635 0.587 -1.783", "H -1.791 -1.485 0.196", "H -3.341 -1.625 -0.045", "H 0.040 0.551 -2.845", "H -1.435 -0.195 -2.746"], "the products' complex": ["O -0.419 2.735 1.420", "Si -0.403 1.133 1.087", "O -1.866 0.694 0.530", "O -0.043 0.383 2.515", "Si -0.373 2.174 -2.803", "O 0.814 0.789 0.069", "F 1.713 -3.120 1.027", "O -1.967 -1.564 -0.907", "O 0.782 -1.663 -1.060", "O 1.905 -1.475 2.777", "H -0.688 3.343 0.715", "H -1.950 -0.143 -0.006", "H -0.697 0.388 3.230", "H 1.105 2.102 -2.881", "H -0.892 2.810 -4.041", "H -0.942 0.811 -2.684", "H -0.777 2.997 -1.637", "H 1.273 -1.823 -1.881", "H 1.163 -2.271 -0.388", "H -2.359 -1.407 -1.779", "H -1.004 -1.692 -1.077", "H 1.824 -1.875 3.658", "H 0.840 -0.092 -0.387", "H 1.180 -0.800 2.715", "H 1.783 -2.432 1.787"], "saddle 3": ["O -0.659 0.290 0.924", "Si -0.861 -1.010 -0.159", "O -1.261 -2.507 0.496", "O -2.675 -0.641 -0.292", "Si -0.631 -0.605 -2.470", "O 0.870 -1.437 -0.041", "F -4.282 -2.146 -1.278", "O 2.466 2.692 2.977", "O 2.676 0.270 -0.453", "O 1.371 1.997 0.618", "H -1.488 0.723 1.181", "H -2.205 -2.642 0.664", "H -2.887 0.250 -0.609", "H -1.198 -1.746 -3.249", "H -1.399 0.603 -2.891", "H 0.768 -0.416 -2.950", "H 1.110 -1.901 0.777", "H 1.966 -0.491 -0.341", "H -3.594 -1.507 -0.869", "H 1.807 3.004 3.618", "H 2.893 1.938 3.414", "H 2.120 1.169 0.040", "H 2.772 0.436 -1.406", "H 0.563 1.437 0.798", "H 1.758 2.239 1.504"], "intermediate 2": ["O -0.659 0.395 0.635", "Si -0.905 -0.978 -0.368", "O -1.427 -2.374 0.417", "O -2.685 -0.505 -0.585", "Si -0.556 -0.798 -2.696", "O 0.776 -1.476 -0.185", "F -4.316 -0.385 1.183", "O 2.429 2.063 3.027", "O 2.834 0.112 -0.673", "O 1.461 1.803 0.630", "H -1.454 0.931 0.775", "H -2.387 -2.469 0.488", "H -2.841 0.235 -1.190", "H -0.763 -2.125 -3.349", "H -1.502 0.145 -3.364", "H 0.820 -0.359 -3.064", "H 0.984 -1.898 0.664", "H 2.092 -0.558 -0.579", "H -3.617 -0.430 0.431", "H 1.972 2.752 3.536", "H 2.330 1.255 3.558", "H 2.110 1.209 0.085", "H 2.894 0.305 -1.621", "H 0.585 1.257 0.670", "H 1.825 1.893 1.575"], "saddle 4": ["O 1.109 0.546 -0.659", "Si 0.098 1.198 0.503", "O 0.262 2.780 0.943", "O -0.579 0.140 1.602", "Si 2.592 0.824 2.267", "O -1.224 1.348 -0.526", "F -0.618 -3.144 -0.830", "O 0.273 -1.268 -2.331", "O -1.937 -2.020 0.786", "O -1.771 0.098 -2.842", "H 2.005 0.374 -0.329", "H 0.974 2.938 1.582", "H 0.008 -0.097 2.338", "H 3.223 2.024 2.948", "H 3.824 0.238 1.601", "H 2.488 -0.113 3.456", "H -2.016 1.753 -0.144", "H -1.639 0.654 -2.028", "H -1.221 -2.636 -0.103", "H 0.684 -0.603 -1.684", "H -0.040 -2.048 -1.775", "H -1.464 -1.196 1.093", "H -2.773 -1.721 0.390", "H -0.588 -0.770 -2.661", "H -1.672 0.701 -3.596"]}, "notes_on_the_results": {"doubts": ["For saddle 3: a further imaginary mode of 119i cm⁻¹ remained, though it was pushed along that mode and relaxed again."]}, "run_times": ["search by a learned potential (OrbMol-v2) plus a model of solvation (25 atoms): 872 s on 32 vCPUs (AMD EPYC).", "convergence of saddles, with the descents to their ends, by B3LYP-D4 in C-PCM water, in PySCF, 20 runs (25 atoms): 91 to 1,303 s each on 8 vCPUs (AMD EPYC, Intel Xeon).", "relaxation of the lowest candidates by B3LYP-D4 in C-PCM water, in PySCF, 5 runs (25 atoms): 109 to 367 s each on 8 vCPUs (AMD EPYC).", "vibrations by B3LYP-D4 in C-PCM water, in PySCF, 8 runs (25 atoms): 488 to 736 s each on 16 vCPUs (AMD EPYC, Intel Xeon).", "search by a learned potential (OrbMol-v2) plus a model of solvation, 2 runs (11 to 14 atoms): 36 to 386 s each on 16 vCPUs (AMD EPYC).", "relaxation of the lowest candidates by B3LYP-D4 in C-PCM water, in PySCF, 5 runs (3 to 14 atoms): 15 to 144 s each on 4 vCPUs (AMD EPYC).", "vibrations by B3LYP-D4 in C-PCM water, in PySCF, 5 runs (3 to 14 atoms): 7 to 233 s each on 4 vCPUs (AMD EPYC).", "search by a learned potential (OrbMol-v2) plus a model of solvation, 3 runs (3 to 9 atoms): 10 to 208 s each on 4 vCPUs (AMD EPYC).", "def2-TZVPD single points in PySCF, in four functionals in SMD water, and in ωB97M-V also in C-PCM and a vacuum, 13 runs (3 to 25 atoms): 18 to 834 s each on 4 vCPUs (AMD EPYC, Intel Xeon)."]}